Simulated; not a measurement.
{"formula": "YP3O9", "space_group": "Cc", "property": "dielectric response", "method": {"name": "r²SCAN perturbation theory, at 0 K", "program": "dft", "known_error": "In our tests against measurements, in r²SCAN, electronic permittivities of main-group and closed-shell compounds were typically 4% too high (65 crystals), and static ones under 20 were 4% off (85, mostly measured at room temperature)."}, "notes": ["The indices and the reflectance, at normal incidence, hold well below the gap and above the vibrations, and the polarisability is by Clausius and Mossotti's relation. A single permittivity is a mean over directions, and the single index and the reflectance follow from the mean electronic permittivity. The principal indices are listed lowest first, and the birefringence is their spread.", "Tensors have x along a and y in the plane of a and b, and a Born tensor is that of the atom at its site's listed position, with a row for each direction of the field. An element's sites are numbered in the structure's order.", "The listed frequencies are harmonic, at Γ and transverse, with each degenerate set given once. Stability away from Γ wasn't calculated.", "The static permittivity is for a cell that keeps its shape, so it leaves out any part from a piezoelectric strain.", "The remaining notes are on the crystal's structure and ground state.", "A real form can lie above another if it is made at high pressure or temperature. DFT can also misrank two forms, as r²SCAN puts rutile above anatase, and hcp Co above bcc.", "The gap in r²SCAN is typically 20 to 30% too narrow, by our tests."], "values": {"static_permittivity": 5.61, "electronic_permittivity": 2.43, "ionic_permittivity": 3.19, "refractive_index": 1.56, "principal_refractive_indices": [1.548, 1.556, 1.572], "birefringence": 0.024, "reflectance_below_the_gap": 0.048, "electronic_polarisability_Å3_per_formula_unit": 14.8, "static_permittivity_tensor": [[5.65, 0, -0.06], [0, 5.74, 0], [-0.06, 0, 5.46]], "electronic_permittivity_tensor": [[2.47, 0, -0.02], [0, 2.42, 0], [-0.02, 0, 2.4]], "born_charges_e": [{"site": "Y", "mean": 4.05, "tensor": [[4.27, -0.11, -0.34], [-0.02, 3.94, 0.04], [0.41, 0.13, 3.95]]}, {"site": "P1", "mean": 3.76, "tensor": [[3.85, 0.13, 0.24], [-0.06, 3.62, -0.28], [-0.55, 0.49, 3.82]]}, {"site": "P2", "mean": 3.78, "tensor": [[3.8, -0.35, 0.05], [0.44, 4.18, 0.05], [0.06, -0.21, 3.37]]}, {"site": "P3", "mean": 3.79, "tensor": [[3.82, 0.58, -0.05], [-0.32, 3.65, -0.26], [-0.4, 0.05, 3.89]]}, {"site": "O1", "mean": -1.69, "tensor": [[-2.59, -0.65, 0.57], [-0.59, -1.22, 0.24], [0.56, 0.13, -1.26]]}, {"site": "O2", "mean": -1.67, "tensor": [[-1.13, -0.05, -0.01], [0, -1.73, -0.89], [0.12, -0.94, -2.15]]}, {"site": "O3", "mean": -1.67, "tensor": [[-1.58, -0.5, -0.69], [-0.62, -1.72, -0.72], [-0.65, -0.56, -1.71]]}, {"site": "O4", "mean": -1.79, "tensor": [[-1.1, 0.24, -0.54], [0.33, -1.42, 0.96], [-0.47, 0.92, -2.85]]}, {"site": "O5", "mean": -1.75, "tensor": [[-1.92, 1.17, 0.19], [1.02, -2.22, -0.29], [0.35, -0.44, -1.12]]}, {"site": "O6", "mean": -1.81, "tensor": [[-2.05, -1.14, 0.51], [-1.13, -2.27, 0.49], [0.59, 0.55, -1.1]]}, {"site": "O7", "mean": -1.67, "tensor": [[-1.53, -0.61, -0.5], [-0.62, -1.93, -0.73], [-0.59, -0.7, -1.55]]}, {"site": "O8", "mean": -1.65, "tensor": [[-1.18, 0.04, 0.05], [-0.11, -1.76, 0.86], [0.12, 0.88, -2.01]]}, {"site": "O9", "mean": -1.68, "tensor": [[-2.65, 0.35, 0.53], [0.48, -1.12, -0.16], [0.45, -0.17, -1.26]]}], "infrared_active_frequencies_cm-1": [62, 75, 75, 87, 100, 104, 110, 114, 126, 128, 142, 151, 172, 176, 191, 196, 206, 214, 227, 234, 245, 245, 246, 267, 281, 290, 297, 322, 331, 338, 346, 352, 369, 391, 394, 406, 427, 435, 458, 471, 473, 492, 501, 509, 518, 528, 533, 550, 553, 585, 587, 671, 700, 714, 737, 761, 783, 935, 984, 1005, 1046, 1082, 1085, 1118, 1119, 1127, 1164, 1166, 1197, 1226, 1233, 1234, 1243, 1248, 1324], "permittivity_that_each_adds": [0.01, 0.0, 0.03, 0.05, 0.03, 0.03, 0.0, 0.05, 0.02, 0.02, 0.01, 0.02, 0.11, 0.02, 0.0, 0.06, 0.08, 0.08, 0.25, 0.18, 0.31, 0.21, 0.17, 0.13, 0.0, 0.01, 0.01, 0.0, 0.0, 0.0, 0.0, 0.0, 0.01, 0.06, 0.07, 0.01, 0.02, 0.01, 0.0, 0.2, 0.0, 0.01, 0.12, 0.0, 0.04, 0.01, 0.05, 0.0, 0.0, 0.02, 0.0, 0.01, 0.02, 0.0, 0.01, 0.01, 0.0, 0.1, 0.02, 0.11, 0.02, 0.11, 0.04, 0.0, 0.0, 0.0, 0.0, 0.0, 0.01, 0.09, 0.01, 0.0, 0.03, 0.05, 0.0], "other_optical_frequencies_cm-1": [], "highest_polar_longitudinal_frequency_cm-1": 1327}, "structure": {"cell": {"a": 14.229, "b": 6.743, "c": 10.078, "beta": 127.59}, "sites": [["Y", "4a", 0, 0.2332, 0], ["P", "4a", 0.152, 0.4114, 0.8349], ["P", "4a", 0.2573, 0.0822, 0.7735], ["P", "4a", 0.3469, 0.3949, 0.6623], ["O", "4a", 0.068, 0.3181, 0.8579], ["O", "4a", 0.1026, 0.4898, 0.1725], ["O", "4a", 0.1363, 0.013, 0.6322], ["O", "4a", 0.2288, 0.4285, 0.4777], ["O", "4a", 0.2505, 0.2529, 0.8774], ["O", "4a", 0.3175, 0.1855, 0.7002], ["O", "4a", 0.3438, 0.0665, 0.3966], ["O", "4a", 0.3603, 0.4527, 0.2798], ["O", "4a", 0.4487, 0.3689, 0.6582]], "relaxed_in": "r²SCAN", "starting_structure": "a calculated one from the Materials Project"}, "ground_state": {"method": "r²SCAN", "program": "dft", "energy_above_hull_meV_per_atom": 12, "magnetic_order": "none"}, "notes_on_the_results": {"notes": ["Of the 3.19 that the ions add to the mean permittivity, 0.31 comes from the vibration at 245 cm⁻¹ (kinetic energy 63% O and 31% Y). The lowest vibration that adds 0.1 or more is at 172 cm⁻¹ (55% Y and 42% O), and adds 0.11. The polar vibrations' mean frequency, weighted by what each adds and taken over inverse squares, is 254 cm⁻¹. That leaves out those under 100 cm⁻¹, which together add only 0.09.", "The lowest optical vibration's kinetic energy is 79% O and 11% Y, and the highest one's 58% O and 42% P.", "The remaining notes are on the crystal's structure and ground state.", "The crystal lies 12 meV per atom above another structure of this formula, a measured one (COD 1533452) in space group P2_1/m."]}, "run_times": {"this_property": ["r²SCAN DFPT Γ-point phonons, permittivity and Born charges with their ground state (26 atoms, 30 k-points, further k-points of its own for the field's response): 83 s on 16 vCPUs (AMD EPYC)."]}}